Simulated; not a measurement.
{"formula": "Cu0.492Ag0.508", "space_group": "Fm-3m", "property": "random alloy", "of": {"alloy": "Cu1-xAgx", "x": 0.508}, "method": {"name": "r²SCAN on a special quasirandom cell of 63 atoms, at 0 K and without the entropy of mixing", "program": "The DFT code, and icet 4.0 for the arrangement", "known_error": "In our tests on six alloys of two metals, the mixing energy missed the measured or fitted one by 17 meV per atom on average, and by 48 in Cu–Au."}, "notes": ["Neither end member was found to have moments, and the cell was calculated without spin.", "The distances are means over each shared site's 12 nearest atoms.", "The formation energy is relative to fcc Ag and fcc Cu.", "Our list of phases has no other structure of this formula, so none was compared."], "structure": {"cell": {"a": 3.873}, "sites": [[{"Cu": 0.492, "Ag": 0.508}, "4a", 0, 0, 0]], "relaxed_in": "r²SCAN", "starting_structure": "one between the relaxed Cu and Ag, both begun in the structure of Cu, which is a measured one from the Crystallography Open Database"}, "values": {"mixing_energy_meV_per_atom": 115.2, "interaction_parameter_eV_per_shared_site": 0.461, "formation_energy_eV_per_atom": 0.115, "density_g_per_cm3": 9.84, "volume_Å3_per_atom": 14.52, "volume_above_vegards_law_percent": 2.2, "mean_nearest_neighbour_distances_Å": {"Cu–Cu": 2.67, "Cu–Ag": 2.74, "Ag–Ag": 2.8}}, "ground_state": {"method": "r²SCAN", "program": "dft", "energy_above_hull_meV_per_atom": 115}, "notes_on_the_results": {"notes": ["The mixing energy takes the end members on their usual meshes, and would be 116.3 meV per atom with them on the cell's own k-points. In our tests on small cells of metals, the k-points left errors of up to 4 meV per atom in the mixing energy.", "The structure is the supercell's average, in Cu's symmetry, and the atoms lie up to 0.22 Å from its sites. A learned potential took the relaxation's first steps, and DFT finished it."]}, "run_times": {"this_property": ["r²SCAN single point, 8 runs (1 atom): from 1 s (9×9×9 k-mesh, spin-polarised) to 21 s (7,560 k-points) on 4 vCPUs, summing to 51 s.", "r²SCAN single point (63 atoms, 120 k-points): 81 min on 16 vCPUs (AMD EPYC).", "r²SCAN relaxation, 4 runs (1 atom): from 4 s (20×20×20 k-mesh, 4 steps) to 13 s (23×23×23 k-mesh, 4 steps) on 4 vCPUs, summing to 29 s.", "r²SCAN relaxation (63 atoms, 48 k-points, 5 steps): 30 min on 16 vCPUs (AMD EPYC).", "r²SCAN single point with band energies, 2 runs (1 atom): 2 s (16×16×16 k-mesh, bands at 515 k-points) and 3 s (14×14×14 k-mesh, bands at 376 k-points) on 4 vCPUs.", "The learned potential PET-MAD, first guess at the structure, which DFT may not use (1 atom): 13 s on 4 vCPUs (AMD EPYC).", "The learned potential PET-MAD, relaxations of the shaken end members, with the choice of their supercell (63 atoms): 47 s on 4 vCPUs (AMD EPYC).", "icet and the learned potential PET-MAD, search for a special quasirandom structure, and its relaxation to start DFT from (63 atoms): 64 s on 4 vCPUs (AMD EPYC).", "Together these used 30 vCPU-hours.", "Its runs, timed or not, include those on its pure end members."]}}